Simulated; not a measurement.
{"material": "amorphous SiO₂/largely crystalline HfO₂ with an oxide layer of 50% La and 50% Mg", "family": "dipole layers between amorphous silica and largely crystalline hafnia", "design": {"dopant": "La", "codopant": "Mg", "share": 50}, "added_cations_1e14_per_cm2": {"La": 3.63, "Mg": 3.63}, "method": "Learned potentials made this structure. NEP89 quenched the two films, and PET-MAD relaxed them, and then, with every mass set to 25 u, melted the middle of the stack at 5000 K, held it at 3200 K for 4.5 ps, cooled it to 1400 K in 9 ps and then to 100 K, and relaxed it. r²SCAN at 500 eV (PAW, Γ point, dipole correction) then relaxed it for up to 12 steps, towards 0.12 eV/Å. Atoms tagged 0 stayed where the potentials put them, and those tagged 2 moved as one body. The undoped stacks' and crystalline oxides' values were calculated beforehand in the DFT code, with the same PAW files. A threshold shift is the vacuum step of a blank, which is the same stack with a layer of HfO₂, less this stack's.", "check_against_measurements": "This method missed its check: for six elements, differences between mean shifts were 0.32 V off, where 0.25 was allowed and predicting no change gives 0.44. That supports a large change's direction, and not its size. The other quantities are unchecked.", "limits": "There is no silicon channel, gate metal or fixed charge, and the layer was put at the interface by hand. The potentials have no explicit long-range electrostatics. PET-MAD's energies favour large dipoles more than r²SCAN's do, so it probably exaggerates differences between layers. The slab's free faces can set its gap. The melt's height is fixed by an assumed volume for each oxide, which the added thickness mostly repeats.", "note": "This is one small glass. Its step scatters from glass to glass by 0.6 to 1.2 V, depending on the layer, so only the mean of many is a prediction. A state's shares are as the DFT code divides it among the atoms, and another division would give other shares.", "zero_of_the_shifts": "The blank only adds HfO₂ to HfO₂, which should shift nothing, yet its vacuum step lies 0.26 ± 0.05 V from that of the stack with no layer, for an unknown cause. So the zero of these shifts is unsure by about that much, and those from the blank were mostly more negative than the measured ones.", "threshold_shift_of_all_cells_V": {"mean": -0.512, "standard_error": 0.077, "cells": 128, "mean_from_the_stack_with_no_layer": -0.247}, "r2SCAN": {"vacuum_step_hafnia_less_silica_eV": -1.914, "slab_gap_eV": 4.111, "highest_filled_state_shares": {"O": 0.94, "Si": 0.03, "Hf": 0.0, "Mg": 0.0, "La": 0.02}, "lowest_empty_state_shares": {"O": 0.39, "Si": 0.0, "Hf": 0.58, "Mg": 0.0, "La": 0.03}, "threshold_shift_V": 0.859, "largest_force_left_eV_per_angstrom": 0.101, "dopants": {"La": {"effective_coordination_number": 4.42, "oxygen_bond_angstrom": 2.372, "share_of_its_oxygens_on_Si": 0.67, "share_of_its_oxygens_on_Hf": 0.44}, "Mg": {"effective_coordination_number": 4.66, "oxygen_bond_angstrom": 2.05, "share_of_its_oxygens_on_Si": 0.53, "share_of_its_oxygens_on_Hf": 0.76}}, "Si_O_Si_bridges": 39, "oxygens_on_one_Si": 18, "O_O_bonds": 0}, "structure_from_the_learned_potentials": {"cell_angstrom": [10.5, 10.5, 29.0], "elements": "O Si O O O Si Si Si Si O O Si O O Si O O Si O O O Si O O O O O Si Si Si O O O O O Si O Si O Si O O O Si Si O O O Si Si O O Si O Si O O O O O O Si O O Si O O O O O O Si Hf O O Hf O Hf O Hf O O Hf O Hf O O O O O Hf Hf Hf O O Hf O O O Hf O Hf O Hf O O O O Hf Hf Hf Hf O Hf O O O Hf O O O O O Hf O Hf O O O O Hf O O O O Hf O O O O O Hf O O O Mg O O La Mg O O Mg Mg O O La La La O O O", "tags": "000101101000011110101101111000110100010111000001100111101000011001010111222211211122221111112221221122221111221112222112212122111112211121222211111111111111111111", "positions_angstrom": [[9.705, 2.914, 5.385], [5.353, 4.503, 6.796], [2.316, 9.972, 5.91], [5.317, 4.19, 10.976], [0.91, 6.389, 7.726], [9.579, 4.47, 15.015], [6.835, 9.716, 11.15], [0.956, 6.766, 6.126], [0.065, 6.435, 11.087], [6.154, 0.969, 7.992], [7.594, 1.298, 5.823], [10.492, 2.656, 8.536], [0.578, 3.699, 7.44], [7.713, 8.651, 10.288], [4.85, 4.609, 12.574], [1.323, 7.007, 10.235], [1.901, 10.205, 10.518], [9.18, 1.547, 6.162], [5.642, 10.2, 10.158], [6.654, 5.392, 6.417], [0.176, 4.874, 11.669], [1.798, 10.323, 12.169], [1.204, 1.643, 8.913], [0.118, 10.319, 12.564], [3.274, 1.67, 16.055], [5.325, 3.538, 13.748], [8.069, 4.114, 11.741], [7.882, 5.614, 7.422], [3.874, 9.891, 6.446], [2.011, 6.292, 8.911], [9.218, 5.762, 13.984], [6.51, 6.306, 10.125], [5.508, 2.968, 6.279], [10.023, 8.051, 15.099], [10.183, 0.298, 5.812], [0.75, 9.684, 6.375], [4.953, 0.424, 5.744], [7.833, 7.175, 9.701], [9.308, 1.839, 7.76], [10.361, 6.987, 13.907], [9.916, 0.23, 10.077], [5.695, 5.919, 12.986], [0.666, 5.363, 5.303], [6.073, 1.426, 6.426], [3.725, 6.947, 6.609], [9.153, 5.271, 6.578], [5.13, 4.514, 8.417], [2.293, 4.795, 9.426], [9.526, 3.679, 11.343], [10.303, 4.247, 6.119], [4.221, 5.457, 6.151], [9.895, 3.395, 9.796], [0.859, 0.085, 9.344], [7.948, 0.318, 11.704], [6.214, 4.78, 9.627], [3.804, 10.355, 8.011], [9.861, 2.196, 12.013], [2.442, 7.147, 5.673], [4.506, 8.368, 6.372], [0.769, 9.697, 8.009], [0.193, 8.203, 5.91], [4.893, 6.719, 16.501], [6.162, 9.088, 12.46], [7.91, 7.113, 8.073], [4.909, 0.551, 8.96], [2.184, 1.309, 12.717], [7.689, 4.542, 8.643], [4.205, 1.794, 9.661], [3.37, 6.848, 8.205], [3.233, 4.665, 12.638], [9.204, 6.516, 10.246], [9.533, 0.63, 11.607], [0.974, 6.584, 23.258], [0.965, 2.582, 21.69], [0.973, 5.107, 21.874], [4.472, 1.33, 23.27], [9.893, 1.307, 19.7], [4.369, 8.114, 19.447], [2.723, 5.433, 23.69], [1.21, 2.304, 19.488], [4.197, 9.385, 17.96], [7.834, 6.175, 18.333], [6.221, 3.993, 22.164], [6.224, 0.181, 23.697], [0.97, 1.326, 23.27], [7.97, 10.36, 21.876], [6.041, 2.019, 16.18], [8.176, 3.568, 17.863], [2.612, 9.031, 20.081], [0.415, 3.676, 14.632], [7.914, 2.071, 16.502], [2.93, 0.299, 17.48], [7.972, 6.582, 23.261], [4.468, 7.83, 21.683], [0.972, 10.362, 21.869], [9.737, 5.102, 18.394], [2.72, 2.623, 23.645], [7.967, 2.583, 21.685], [9.618, 3.844, 20.035], [9.726, 10.413, 18.181], [6.224, 7.873, 23.638], [7.971, 1.331, 23.269], [4.473, 10.358, 21.882], [2.722, 3.991, 22.169], [8.285, 3.488, 14.906], [2.829, 4.387, 15.975], [2.621, 3.886, 19.965], [6.283, 8.674, 20.005], [6.221, 9.245, 22.166], [9.721, 9.247, 22.155], [4.555, 3.324, 15.868], [1.433, 7.848, 16.216], [3.045, 1.441, 19.165], [4.472, 6.578, 23.265], [2.715, 7.876, 23.636], [9.714, 2.627, 23.646], [7.967, 7.833, 21.676], [1.099, 7.683, 19.531], [0.736, 8.842, 17.887], [9.723, 5.438, 23.688], [4.471, 5.106, 21.875], [8.391, 8.787, 17.762], [9.722, 7.878, 23.626], [2.59, 4.92, 18.054], [4.468, 2.579, 21.685], [2.72, 9.244, 22.161], [0.954, 6.325, 17.725], [2.622, 9.145, 12.85], [5.625, 5.274, 16.118], [9.697, 9.13, 19.988], [8.124, 7.831, 19.554], [9.723, 0.183, 23.686], [6.222, 5.431, 23.689], [9.868, 6.573, 19.774], [7.834, 1.004, 18.281], [8.122, 2.482, 19.638], [2.717, 0.181, 23.689], [2.871, 6.592, 19.307], [7.971, 5.11, 21.873], [0.974, 7.832, 21.672], [6.219, 2.624, 23.64], [9.72, 3.995, 22.169], [4.427, 3.856, 17.936], [0.988, 0.967, 17.775], [9.408, 0.76, 16.154], [6.226, 4.87, 18.272], [10.408, 7.424, 12.374], [5.246, 6.751, 18.106], [1.038, 1.24, 14.926], [4.384, 2.837, 19.689], [0.889, 3.762, 18.091], [2.062, 9.685, 15.817], [7.216, 4.353, 13.435], [2.039, 4.748, 14.239], [5.658, 7.805, 15.557], [1.323, 6.539, 14.454], [4.549, 8.009, 13.376], [7.928, 7.319, 16.147], [2.774, 3.049, 10.668], [9.479, 5.332, 16.366], [6.323, 3.59, 19.933], [3.288, 6.952, 16.348]]}, "structure_after_r2SCAN": {"cell_angstrom": [10.5, 10.5, 29.0], "elements": "O Si O O O Si Si Si Si O O Si O O Si O O Si O O O Si O O O O O Si Si Si O O O O O Si O Si O Si O O O Si Si O O O Si Si O O Si O Si O O O O O O Si O O Si O O O O O O Si Hf O O Hf O Hf O Hf O O Hf O Hf O O O O O Hf Hf Hf O O Hf O O O Hf O Hf O Hf O O O O Hf Hf Hf Hf O Hf O O O Hf O O O O O Hf O Hf O O O O Hf O O O O Hf O O O O O Hf O O O Mg O O La Mg O O Mg Mg O O La La La O O O", "tags": "000101101000011110101101111000110100010111000001100111101000011001010111222211211122221111112221221122221111221112222112212122111112211121222211111111111111111111", "positions_angstrom": [[9.705, 2.914, 5.385], [5.353, 4.503, 6.796], [2.316, 9.972, 5.91], [5.617, 4.054, 10.91], [0.91, 6.389, 7.726], [10.206, 4.425, 14.886], [6.901, 9.775, 11.126], [0.956, 6.766, 6.126], [0.128, 6.458, 11.04], [6.154, 0.969, 7.992], [7.594, 1.298, 5.823], [10.492, 2.656, 8.536], [0.578, 3.699, 7.44], [7.744, 8.69, 10.258], [5.186, 4.429, 12.479], [1.355, 7.069, 10.181], [1.952, 10.125, 10.432], [9.18, 1.547, 6.162], [5.684, 10.241, 10.158], [6.654, 5.392, 6.417], [0.305, 4.893, 11.57], [1.869, 10.216, 12.069], [1.204, 1.643, 8.913], [0.222, 10.307, 12.505], [4.049, 1.511, 15.86], [5.785, 3.407, 13.657], [8.264, 4.217, 11.964], [7.882, 5.614, 7.422], [3.874, 9.891, 6.446], [2.011, 6.292, 8.911], [9.828, 5.78, 13.976], [6.526, 6.317, 10.093], [5.508, 2.968, 6.279], [10.803, 8.029, 15.041], [10.183, 0.298, 5.812], [0.75, 9.684, 6.375], [4.953, 0.424, 5.744], [7.848, 7.203, 9.7], [9.308, 1.839, 7.76], [10.99, 6.982, 13.799], [9.947, 0.23, 10.066], [5.77, 5.852, 12.96], [0.666, 5.363, 5.303], [6.073, 1.426, 6.426], [3.725, 6.947, 6.609], [9.153, 5.271, 6.578], [5.13, 4.514, 8.417], [2.288, 4.806, 9.429], [9.619, 3.708, 11.364], [10.303, 4.247, 6.119], [4.221, 5.457, 6.151], [9.863, 3.396, 9.789], [0.875, 0.082, 9.326], [8.029, 0.352, 11.713], [6.268, 4.784, 9.571], [3.804, 10.355, 8.011], [9.998, 2.208, 11.98], [2.442, 7.147, 5.673], [4.506, 8.368, 6.372], [0.769, 9.697, 8.009], [0.193, 8.203, 5.91], [5.725, 6.571, 16.129], [6.238, 9.136, 12.432], [7.91, 7.113, 8.073], [4.909, 0.551, 8.96], [2.383, 1.183, 12.587], [7.689, 4.542, 8.643], [4.197, 1.792, 9.643], [3.37, 6.848, 8.205], [3.575, 4.297, 12.572], [9.22, 6.566, 10.288], [9.62, 0.648, 11.602], [1.898, 6.484, 23.045], [1.89, 2.482, 21.477], [1.898, 5.007, 21.661], [5.396, 1.23, 23.058], [10.776, 1.227, 19.504], [5.287, 7.991, 19.186], [3.648, 5.334, 23.477], [2.105, 2.186, 19.283], [5.12, 9.25, 17.707], [8.671, 6.091, 18.21], [7.145, 3.893, 21.951], [7.148, 0.082, 23.484], [1.894, 1.227, 23.057], [8.894, 10.261, 21.663], [6.795, 1.865, 16.073], [9.02, 3.48, 17.674], [3.547, 8.94, 19.843], [1.022, 3.592, 14.509], [8.673, 1.975, 16.334], [3.787, 0.126, 17.283], [8.896, 6.483, 23.048], [5.392, 7.731, 21.47], [1.896, 10.262, 21.656], [10.619, 5.013, 18.218], [3.645, 2.524, 23.432], [8.891, 2.483, 21.472], [10.51, 3.754, 19.841], [10.577, 10.339, 18.008], [7.148, 7.773, 23.425], [8.895, 1.232, 23.056], [5.397, 10.258, 21.669], [3.646, 3.892, 21.956], [8.884, 3.492, 14.856], [3.604, 4.254, 15.872], [3.543, 3.761, 19.77], [7.181, 8.545, 19.782], [7.146, 9.145, 21.953], [10.645, 9.148, 21.942], [5.292, 3.127, 15.69], [2.213, 7.726, 16.02], [3.94, 1.331, 18.933], [5.396, 6.478, 23.052], [3.64, 7.776, 23.423], [10.638, 2.528, 23.434], [8.892, 7.733, 21.463], [2.009, 7.607, 19.326], [1.608, 8.759, 17.694], [10.647, 5.338, 23.475], [5.395, 5.007, 21.662], [9.259, 8.73, 17.619], [10.646, 7.778, 23.413], [3.483, 4.802, 17.911], [5.392, 2.479, 21.472], [3.644, 9.144, 21.948], [1.882, 6.231, 17.535], [2.659, 9.041, 12.793], [6.526, 5.144, 15.74], [10.626, 9.045, 19.799], [9.038, 7.736, 19.371], [10.647, 0.084, 23.473], [7.146, 5.332, 23.476], [10.785, 6.494, 19.566], [8.671, 0.917, 18.13], [9.006, 2.404, 19.44], [3.641, 0.081, 23.476], [3.778, 6.496, 19.114], [8.895, 5.01, 21.66], [1.898, 7.732, 21.459], [7.143, 2.524, 23.427], [10.644, 3.895, 21.956], [5.326, 3.771, 17.73], [1.854, 0.849, 17.576], [10.207, 0.7, 16.001], [7.118, 4.753, 18.043], [10.657, 7.465, 12.327], [6.035, 6.593, 17.75], [1.759, 1.178, 14.841], [5.296, 2.711, 19.471], [1.765, 3.663, 17.932], [2.972, 9.506, 15.638], [7.477, 4.559, 13.699], [2.655, 4.655, 14.24], [6.516, 7.696, 15.275], [1.987, 6.475, 14.188], [4.706, 7.999, 13.385], [8.678, 7.291, 16.014], [2.773, 3.037, 10.653], [10.309, 5.279, 16.248], [7.213, 3.498, 19.739], [4.133, 6.851, 15.874]]}, "run_times": ["melt and quench of 2 cells with the learned potential PET-MAD, 64 runs (162 atoms): 2,331 to 4,431 s each on 4 vCPUs (AMD EPYC, Intel Xeon).", "r²SCAN relaxation, 128 runs (162 atoms): 132 to 919 s each on 16 vCPUs (AMD EPYC, Intel Xeon).", "HSE06 single point, 4 runs (162 atoms): 407 to 680 s each on 16 vCPUs (AMD EPYC, Intel Xeon)."]}